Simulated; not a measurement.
{"formula": "Ca4Al2Si2O11", "space_group": "C2", "property": "point defect", "of": {"defect": "Si on Al's site"}, "method": {"name": "r²SCAN supercell at one k-point, searched from several starting structures in PBEsol, corrected for its size, and set against HSE06's band edges", "program": "VASP 6.6.1, with our DFT code for the band edges and the permittivity, and pydefect 0.10.1 for the correction"}, "notes": ["Charges from +1 to −3 were calculated, in a supercell of 76 atoms whose images lie 10.4 Å apart. There, at one mean-value k-point, away from Γ, VASP relaxed 19 defect structures with PBEsol, and then, with r²SCAN, the best at each charge that the defect held. A relaxation stops, often at its first step in the second functional, once it is predicted to gain under 4 meV more in the first or 8 meV in the second, and that gain is counted. One that runs out of steps may have up to 50 meV left. The size correction (after Kumagai and Oba) uses a static permittivity of 11.6 to 19.1 by axis.", "Only the nearest neighbours are listed, so longer bonds may be left out.", "The remaining notes are on the crystal's structure and ground state.", "The gap in r²SCAN is typically 20 to 30% too narrow, by our tests."], "caution": "Some of these results are doubtful; see the notes after them.", "structure": {"cell": {"a": 9.146, "b": 5.206, "c": 9.125, "beta": 109.52}, "sites": [["Ca", "2a", 0, 0, 0], ["Ca", "2b", 0, 0.5685, 0.5], ["Ca", "4c", 0.2382, 0.5061, 0.2215], ["Al", "4c", 0.1277, 0.507, 0.8793], ["Si", "4c", 0.1095, 0.0157, 0.3389], ["O", "2a", 0, 0.5334, 0], ["O", "4c", 0.0163, 0.7931, 0.7535], ["O", "4c", 0.0203, 0.2893, 0.2812], ["O", "4c", 0.1662, 0.9541, 0.5193], ["O", "4c", 0.2249, 0.2251, 0.9906], ["O", "4c", 0.2483, 0.9957, 0.2622]], "relaxed_in": "r²SCAN", "starting_structure": "a calculated one from the Materials Cloud three-dimensional crystals database, as copied in the data set Massive Atomic Diversity"}, "values": {"stable_charges": null, "transition_levels": null, "formation_energy_with_fermi_level_at_valence_band_top_eV": null, "formation_energy_with_fermi_level_in_mid_gap_eV": null}, "ground_state": {"method": "r²SCAN", "program": "our DFT code", "energy_above_hull_meV_per_atom": 34, "magnetic_order": "none"}, "notes_on_the_results": {"notes": ["The band edges are HSE06's, by our DFT code, 6.6 eV apart. Aligned by the mean electrostatic potential, HSE06's valence-band top lies 0.82 eV below r²SCAN's, and its conduction-band bottom 0.19 eV above r²SCAN's, whose gap is 5.56 eV with the supercell's settings. Unless it is said below, a deep level stays put while those edges move, so its depth changes by that edge's shift.", "The defect's levels aren't settled, since at a charge of −2 and −3 the whole cell rearranged. Started from the same rearrangement, the perfect supercell gains nothing that matters in PBEsol, so the rearrangement is the defect's own, and reaches too far for this cell.", "The study goes on without counting those runs of the defect, so none of the numbers below is settled. That leaves no calculated state at a charge of −2 and −3, though one there may be stable. It may lie far lower, so any formation energy below may be far too high, and any charge beyond those that were calculated is a guess. As the Fermi level rises through the gap, the defect's charge goes from +1 to 0, then −1. (+1/0) lies 5.18 eV above the valence-band top and 1.39 eV below the conduction-band bottom: its electron traps itself on a single Si (one with 6 O neighbours). That comes from the closed shell's own orbital, counted from the band edge, which avoids the self-interaction that spreads such a carrier. This level moves with that edge, so HSE06's shift is no part of its depth. In our tests an electron that spreads this far over its neighbours came out up to 1 eV deeper than in HSE06, where that charge often wasn't stable. (0/−1) isn't settled: it comes out 5.44 eV above the valence-band top and 1.13 eV below the conduction-band bottom, but would move towards the trapped electron's level by as much as that one is too deep. The crossing (+1/−1) doesn't depend on that, and lies 5.31 eV above the valence-band top. A missing state could only deepen the donor level.", "At a charge of +1, it has 6 O at 1.73 to 1.93 Å, where Al had 6 O at 1.84 to 1.98 Å. At a charge of −1, it has 3 O at 1.72 to 1.76 Å, where Al had 6 O at 1.84 to 1.98 Å (of which 3 O are now 2.29 to 3.68 Å away), and lies 0.3 Å off the site, and one O atom has moved 1.7 Å away from the defect's site. At a charge of 0 the defect has the trapped electron. 44% of its orbital is on one Si, with 41% in all on five O nearby. The Si's 6 bonds to O, of 1.73 to 1.93 Å, change by between −0.06 and +0.64 Å. The Si moves 0.31 Å relative to those neighbours. A bond breaks between one O and one Si, which part from 1.93 to 2.57 Å.", "Formation energy, not settled: 1.14 eV with the Fermi level in mid-gap (−2.15 eV at the valence-band top and 1.91 eV at the conduction-band bottom), under the conditions of growth that favour the defect most, with chemical potentials, counted from the elements at 0 K, of 0.00 eV for Si and −0.92 eV for Al, in equilibrium with elemental Si, solid Ca₂SiO₄ from the Materials Project, solid Ca₂Al₂SiO₇ from the Materials Project and solid Ca₃Al₂Si₃O₁₂ from the Materials Project. Under the conditions that favour it least, it costs 1.95 eV more. Where the energy is below zero, the defect would form until it had moved the Fermi level. These energies put the crystal 34 meV per atom above its competing phases of other formulas, so it is taken as level with them, which narrows the chemical potentials' range or fixes them.", "At a charge of 0 the defect can capture a hole from the valence-band top, which frees 5.18 eV. Its luminescence isn't settled, since its levels aren't, so these numbers are only for information. The atoms then move, by 4.8 amu^½ Å in mass-weighted distance, and give 2.69 eV to phonons, so the emission peaks at 2.49 eV. Of that relaxation, 0.53 eV is the correction for the cell's size, mostly for the ions' polarisation beyond it. The motion and its forces are only those within the cell. By the forces that set off that motion, the phonons' mean energy is 60 meV, and so the Huang–Rhys factor is 45. That makes the band 0.95 eV wide at half its height in the cold, and 1.05 eV at 300 K. The two states' parabolas cross 0.58 eV up, which is the classical barrier to capture without light. Any error in HSE06's gap passes into these energies.", "At a charge of −1, −2 and −3 at least one starting structure didn't settle, or rearranged the whole cell, and is left out.", "These further numbers aren't settled. States at a charge of −2 and −3 aren't counted, since the whole cell rearranged. If they are counted, then by r²SCAN's own states, at +1, 0, −1, −2 and −3, without the trapped one, (−1/−3) lies 0.90 eV below the conduction-band bottom, and the uncounted state at a charge of −2 misses being stable by 0.89 eV."], "on_the_method": {"known_error": "This sort of defect wasn't checked systematically, but donors' levels deeper than 0.1 eV were 0.4 eV from measured ones on average, and anion vacancies' 0.6 eV; formation energies were 0.5 eV off for Schottky and Frenkel pairs, nearly all in halides, and a like calculation of neutral oxygen vacancies was 0.8 eV off."}}, "run_times": {"this_property": ["Our DFT code, r²SCAN single point (19 atoms, 64 k-points): 16 s on 4 vCPUs (AMD EPYC).", "Our DFT code, HSE06 single point with band energies (19 atoms, 24 k-points, bands at 1 k-point): 52 s on 16 vCPUs (AMD EPYC).", "Our DFT code, r²SCAN single point with band energies (19 atoms, 98 k-points, bands at 4 k-points): 20 s on 4 vCPUs (AMD EPYC).", "Our DFT code, r²SCAN DFPT Γ-point phonons, permittivity and Born charges with their ground state (19 atoms, 64 k-points, further k-points of its own for the field's response): 36 s on 16 vCPUs (AMD EPYC).", "pydefect, finite-size charge corrections, 29 runs: 2 to 4 s each on 4 vCPUs, summing to 87 s.", "Its runs, timed or not, include those on the perfect crystal, and any on an element, but not those behind its hull of competing phases."]}}